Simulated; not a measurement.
{"formula": "IrPd2Zn3Ga3", "space_group": "P-62m", "property": "electric field gradients and quadrupole couplings", "method": {"name": "r²SCAN", "program": "our DFT code", "known_error": "These runs use's own PAW data, which differ from the ground state's."}, "notes": ["The gradients are for atoms at rest. Vzz is the tensor's principal value of largest size. A coupling is the size of eQVzz/h, for the isotope's tabulated quadrupole moment Q (Stone, IAEA, INDC(NDS)-0833, 2021).", "Spin–orbit coupling is left out, which can move the gradients at and beside Ir. In our tests it moved some heavy elements' by next to nothing, and Bi's in Bi₂Se₃ by over half."], "caution": "Some of these results are doubtful; see the notes after them.", "values": {"sites": {"Ir": {"Vzz_1e21_V_per_m2": 10.1, "asymmetry": 0.0, "Vzz_axis": "along c", "isotope": "191Ir", "quadrupole_coupling_size_MHz": 198, "highest_NQR_line_MHz": 99.2}, "Pd": {"Vzz_1e21_V_per_m2": -2.96, "asymmetry": 0.0, "isotope": "105Pd", "quadrupole_coupling_size_MHz": 47.2, "highest_NQR_line_MHz": 14.1}, "Zn": {"Vzz_1e21_V_per_m2": 2.38, "asymmetry": 0.36, "isotope": "67Zn", "quadrupole_coupling_size_MHz": 7.03, "highest_NQR_line_MHz": 2.06}, "Ga": {"Vzz_1e21_V_per_m2": -8.48, "asymmetry": 0.09, "isotope": "69Ga", "quadrupole_coupling_size_MHz": 35.1, "highest_NQR_line_MHz": 17.6}}}, "structure": {"cell": {"a": 7.127, "c": 3.03}, "sites": [["Ir", "1a", 0, 0, 0], ["Pd", "2d", "1/3", "2/3", 0.5], ["Zn", "3f", 0.3826, 0, 0], ["Ga", "3g", 0.7136, 0, 0.5]], "relaxed_in": "r²SCAN", "starting_structure": "a calculated one from the Alexandria database"}, "ground_state": {"method": "r²SCAN", "program": "our DFT code", "energy_above_hull_meV_per_atom": 96, "magnetic_order": "none"}, "notes_on_the_results": {"notes": ["By Löwdin's projections in our DFT code, Ir's d orbitals hold 8.19 electrons, and dxy + dx²−y² − (dxz + dyz)/2 − dz² is +0.16, with z along the axis of Vzz. These counts move charge from anions to cations, so they compare only between sites with like neighbours, and to about 0.03 electron. A positive imbalance makes Vzz more positive, but uneven p orbitals, which aren't counted, often outweigh it.", "The gradient at Pd is what is left of large parts that cancel. In our repeats of gradients over 0.3 × 10²¹ V/m² that passed our other checks, our DFT code's and VASP's sizes differed by over a quarter at 3 of 36 sites of Pd.", "The gradient at Ir is less sure than the known error says.", "At Pd, Zn and Ga, a coarser mesh of k-points may change the gradient by up to a quarter, or by 0.04 × 10²¹ V/m² where it is small."]}, "run_times": {"this_property": ["Our DFT code, r²SCAN single point with electric field gradients (9 atoms, 3,888 k-points): 66 s on 4 vCPUs (Intel Xeon).", "Our DFT code, r²SCAN single point with electric field gradients on a coarser k-mesh as a check (9 atoms, 1,701 k-points): 68 s on 4 vCPUs (Intel Xeon).", "Our DFT code, r²SCAN single point (9 atoms, 784 k-points): 34 s on 4 vCPUs (AMD EPYC).", "Together these used 11 vCPU-minutes."]}}